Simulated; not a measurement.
{"formula": "BaCO3", "space_group": "Pnma", "property": "Bader charges", "method": {"name": "r²SCAN, with Bader's analysis of the density", "program": "our DFT code", "known_error": "In our tests on over 100 crystals, our DFT code's and VASP's mean charges of an element differed by 0.01 e in the median, and by about 0.3 e at most, in perchlorates, where our DFT code's match a calculation with all the electrons."}, "notes": ["A Bader charge is not an oxidation state: in a salt it's usually smaller, and in an alloy it also counts how the atoms share the space.", "Our own script averages the atoms' charges, and gives any maximum of the density on a bond between two like atoms of a non-metal or metalloid to those atoms.", "The remaining notes are on the crystal's structure and ground state.", "The gap in r²SCAN is typically 20 to 30% too narrow, by our tests."], "structure": {"cell": {"a": 6.4, "b": 5.333, "c": 8.942}, "sites": [["Ba", "4c", 0.2456, 0.25, 0.0838], ["C", "4c", 0.0824, 0.25, 0.7438], ["O", "4c", 0.0896, 0.25, 0.5998], ["O", "8d", 0.0824, 0.0406, 0.8161]], "relaxed_in": "r²SCAN", "starting_structure": "a measured one from the Crystallography Open Database"}, "values": {"mean_charges_e": {"Ba": 1.68, "C": 2.33, "O": -1.34}, "mean_basin_volumes_Å3": {"Ba": 24.4, "C": 3.1, "O": 16.2}}, "ground_state": {"method": "r²SCAN", "program": "our DFT code", "energy_above_hull_meV_per_atom": 0, "magnetic_order": "none"}, "run_times": {"this_property": ["Our DFT code, r²SCAN single point with Bader charges (20 atoms, 120 k-points): 12 s on 4 vCPUs (AMD EPYC)."]}}